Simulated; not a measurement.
{"subject": "Diffusion of S along the coincidence interface of W(001) with TiN(001)", "series": ["Solutes and the host's own atoms diffusing along the coincidence interface of W(001) with TiN(001), in which the moving element changes", "Diffusion of S along interfaces of W (bcc), in which the liner or cap changes"], "method": "Plane-wave PAW r²SCAN, at a cutoff of 510 eV, with no spin–orbit coupling, zero-point energy, tunnelling or entropy. The periodic cell has 143 sites and one defect, 9.0 Å from its images. Its size is fixed, as are the atoms at its second interface, 14.6 Å away through the W and 8.7 Å on the other side. The perfect crystal's cell has 128 sites, and meshes that are about as dense. A learned potential proposed the defect's forms and the hops between them, some of several atoms at once, from 4.5 Å into the W, where heights are negative, to 1.0 Å beyond the interface. The guest wasn't tried on the sites of the TiN or inside that, where it may lie lower. An optimiser of ours then relaxed on r²SCAN's forces the forms that might be lowest, and the forms and saddles of the lowest routes, aiming at 0.03 eV/Å, on 5 k-points and with a Gaussian smearing of 0.25 eV. Those runs had no spin. It passed by those of the host's hops that the potential, corrected by the case's DFT results, put about 0.3 eV or more under their route's top. For some lesser hop it found only a path that stays under the route's top, and no saddle. Hops in which atoms pass from site to site in a ring round the cell were left out. Each relaxed hop was traced from end to end, in steps that move no atom by more than about 1 Å, so a short one may have no points but its ends and its top. No frequencies were calculated. Each energy is a single point on 30 k-points, with a search for lower electronic states, extrapolated from a smearing of 0.15 eV. There the program solves a few k-points and interpolates to the rest, and the search's trials take a coarser mesh. The other methods are such single points on r²SCAN's deciding structures, on 30 k-points, scaled to their own volume of W: PBEsol (480 eV, lengths × 0.9952) and RPBE (480 eV, lengths × 1.0091). Lengths, charges and moments are r²SCAN's. A route is a chain of hops that carries S on without end, at least partly along the named direction, and its migration barrier is its highest point over that defect's lowest form. A guest and its vacancy or extra atom travel together, within about half the cell's width, so routes on which they part are left out. Each activation energy counts from the lowest state in its own cell, so where the interface binds the mover it can have a higher one than the crystal and still carry more. An activation energy adds the cost of forming that defect from the lowest state of S in the same cell, with the host's atoms taken from or given to the perfect crystal.", "known_errors": "In random cases without a gap, a second search, twice as hard and on another potential, changed the easiest direction's value by 0.03 eV on average (2% of the mean value), and by over 0.1 eV in 4 of 32, and the other direction's by 0.02 eV on average (1% of the mean value), and by over 0.1 eV in 3 of 32. In tests, mostly of metals' grain boundaries, a new search in a cell of about twice the area changed the easiest direction's value by 0.15 eV on average (8% of the mean value), and by over 0.1 eV in 7 of 12, and the other direction's by 0.13 eV on average (6% of the mean value), and by over 0.1 eV in 3 of 11. One ordered boundary or interface at 0 K isn't a real one, which is more disordered and has many routes.", "lab_check": "This sort missed its lab check, of activation energies along wires' interfaces. Differences between liners or caps were off by 0.39 eV, or 128% of their measured size. Real liners and caps are often amorphous, and ours are crystals.", "clean_interface": {"method": "r²SCAN", "surface_cells_of_wire_and_partner": [8, 9], "angle_between_their_shortest_lattice_vectors_deg": 45.0, "wire_strain_percent": 0, "partner_principal_strains_percent": [-0.2, -0.2], "wire_thickness_A": 14.6, "partner_thickness_A": 8.7, "wire_atoms_in_a_full_layer": 8, "wire_atoms_added_at_the_interface": -1, "wires_outer_layers": [{"atoms": 7, "spacing_from_the_partners_first_layer_A": 2.14}], "pairs_across_the_interface": {"W-N": {"shortest_A": 2.17, "within_2.8_A": {"pairs_per_nm2": 8.7, "mean_A": 2.23}}, "W-Ti": {"shortest_A": 2.57, "within_3.86_A": {"pairs_per_nm2": 39.8, "mean_A": 3.21}}}, "work_of_separation_J_m2": 2.54, "parted_face": "The faces keep the interface's own arrangement or number of atoms, so they aren't both perfect.", "work_of_adhesion_against_a_perfect_face_J_m2": 2.47, "work_of_parting_one_layer_within_the_wire_J_m2": 5.62, "found_by": "learned potentials' searches over translations and the number of the wire's atoms, with the lowest forms relaxed in r²SCAN. The orientation and termination were chosen, and the interface was kept sharp."}, "doubts": ["Some of these results are doubtful; see the notes after them."], "in_the_perfect_crystal": [{"defect": "S on a site", "searched": {"PET-MAD": {"starts": 5, "forms": 1}, "r²SCAN": {"forms": 1}}, "forms": [{"form": "A", "S": {"neighbours_A": {"W": [2.48, 2.48, 2.48, 2.49, 2.74]}, "next_atom_beyond_those_A": 3.05, "Voronoi_volume_A3": 15.7, "from_the_nearest_W_site_A": 0.49, "Bader_charge_e": -0.99}, "over_the_lowest_form_eV": {"r²SCAN": 0.0}}], "lowest_form_over_the_lowest_state_of_S_here_eV": {"r²SCAN": 0.0, "PBEsol": 0.0, "RPBE": 0.0}}, {"defect": "S in place of W, with one W vacancy", "not_calculated": "The learned potential put this defect's forms, and any routes that it found, over 1 eV above another's."}, {"defect": "S as an interstitial, or on a site beside an interstitial W atom", "searched": {"PET-MAD": {"starts": 42, "forms": 2, "paths": 66}, "r²SCAN": {"forms": 2, "paths": 1, "further_tops_looked_at": 6}}, "forms": [{"form": "A", "S": {"neighbours_A": {"W": [2.12, 2.12, 2.31, 2.31, 2.31, 2.31]}, "next_atom_beyond_those_A": 3.57, "Voronoi_volume_A3": 11.3, "from_the_nearest_W_site_A": 1.58, "Bader_charge_e": -1.39}, "over_the_lowest_form_eV": {"r²SCAN": 0.0}}], "lowest_form_over_the_lowest_state_of_S_here_eV": {"r²SCAN": 3.44, "PBEsol": 3.66, "RPBE": 3.41}, "main_hops": [{"hop": 1, "between_forms": ["A", "A"], "atoms_that_move_A": [["S", 1.58]], "S_at_the_top": {"neighbours_A": {"W": [2.14, 2.16, 2.17, 2.18]}, "next_atom_beyond_those_A": 2.78, "Voronoi_volume_A3": 12.0, "Bader_charge_e": -1.25}, "top_over_its_two_ends_eV": {"r²SCAN": [0.22, 0.22]}, "top_over_the_lowest_form_eV": {"r²SCAN": 0.22}}], "lowest_route_in_any_direction": {"hops_in_a_repeat": 2, "repeat_A": 3.17, "highest_hop": 1, "migration_barrier_eV": {"r²SCAN": 0.22, "PBEsol": 0.19, "RPBE": 0.15}}}], "at_the_interface": [{"defect": "S on a site", "searched": {"PET-MAD": {"starts": 39, "forms": 23}, "r²SCAN": {"forms": 1}}, "forms": [{"form": "A", "S": {"height_A": -1.49, "neighbours_A": {"W": [2.47, 2.48, 2.54, 2.54, 2.71], "Ti": [2.62], "N": [2.96]}, "next_atom_beyond_those_A": 3.11, "Voronoi_volume_A3": 16.0, "from_the_nearest_W_site_A": 0.59, "Bader_charge_e": -1.14}, "over_the_lowest_form_eV": {"r²SCAN": 0.0}}], "lowest_form_over_the_lowest_state_of_S_here_eV": {"r²SCAN": 0.0, "PBEsol": 0.0, "RPBE": 0.0}}, {"defect": "S in place of W, with one W vacancy", "searched": {"PET-MAD": {"starts": 292, "forms": 301, "paths": 328}, "r²SCAN": {"forms": 25, "paths": 15, "further_tops_looked_at": 16}}, "forms": [{"form": "A", "S": {"height_A": -1.5, "neighbours_A": {"W": [2.4, 2.51, 2.52, 2.62, 2.68], "Ti": [2.63]}, "next_atom_beyond_those_A": 3.1, "Voronoi_volume_A3": 16.6, "from_the_nearest_W_site_A": 2.25, "Bader_charge_e": -1.16}, "emptiest_W_site_before_it_was_emptied": {"height_A": -1.07, "neighbours_A": {"N": [2.18], "W": [2.58, 2.61, 2.76, 2.85], "Ti": [2.62, 2.94]}, "next_atom_beyond_those_A": 3.12, "Voronoi_volume_A3": 16.4}, "nearest_atom_to_that_site_now_A": 2.33, "S_to_that_A": 2.79, "over_the_lowest_form_eV": {"r²SCAN": 0.0}}, {"form": "B", "S": {"height_A": -1.5, "neighbours_A": {"W": [2.4, 2.5, 2.52, 2.61, 2.68], "Ti": [2.65]}, "next_atom_beyond_those_A": 2.96, "Voronoi_volume_A3": 16.5, "from_the_nearest_W_site_A": 0.62, "Bader_charge_e": -1.16}, "emptiest_W_site_before_it_was_emptied": {"height_A": -1.05, "neighbours_A": {"N": [2.38, 2.9], "W": [2.61, 2.72, 2.77, 2.79, 3.05, 3.11], "Ti": [2.62, 2.67]}, "next_atom_beyond_those_A": 3.16, "Voronoi_volume_A3": 15.7}, "nearest_atom_to_that_site_now_A": 2.43, "S_to_that_A": 2.87, "over_the_lowest_form_eV": {"r²SCAN": 0.11}}, {"form": "C", "S": {"height_A": -1.51, "neighbours_A": {"W": [2.4, 2.49, 2.52, 2.59, 2.67], "Ti": [2.7], "N": [2.91]}, "next_atom_beyond_those_A": 3.33, "Voronoi_volume_A3": 16.6, "from_the_nearest_W_site_A": 0.64, "Bader_charge_e": -1.16}, "emptiest_W_site_before_it_was_emptied": {"height_A": -1.05, "neighbours_A": {"N": [2.39, 2.9], "W": [2.61, 2.72, 2.77, 2.78, 3.05, 3.11], "Ti": [2.61, 2.68]}, "next_atom_beyond_those_A": 3.16, "Voronoi_volume_A3": 15.7}, "nearest_atom_to_that_site_now_A": 2.43, "S_to_that_A": 2.9, "over_the_lowest_form_eV": {"r²SCAN": 0.51}}, {"form": "D", "S": {"height_A": -1.41, "neighbours_A": {"W": [2.45, 2.51, 2.51, 2.69, 2.74, 3.12], "Ti": [2.79, 2.85], "N": [2.91, 3.08]}, "next_atom_beyond_those_A": 3.46, "Voronoi_volume_A3": 16.3, "from_the_nearest_W_site_A": 0.4, "Bader_charge_e": -1.13}, "emptiest_W_site_before_it_was_emptied": {"height_A": -1.07, "neighbours_A": {"N": [2.17], "W": [2.58, 2.61, 2.76, 2.85], "Ti": [2.62, 2.93]}, "next_atom_beyond_those_A": 3.12, "Voronoi_volume_A3": 16.4}, "nearest_atom_to_that_site_now_A": 2.28, "S_to_that_A": 3.22, "over_the_lowest_form_eV": {"r²SCAN": 0.93}}, {"form": "E", "S": {"height_A": -1.4, "neighbours_A": {"W": [2.45, 2.5, 2.52, 2.72, 2.75, 3.11], "Ti": [2.77, 2.86], "N": [2.96, 3.02]}, "next_atom_beyond_those_A": 3.47, "Voronoi_volume_A3": 16.3, "from_the_nearest_W_site_A": 0.46, "Bader_charge_e": -1.13}, "emptiest_W_site_before_it_was_emptied": {"height_A": -1.08, "neighbours_A": {"N": [2.17]}, "next_atom_beyond_those_A": 2.62, "Voronoi_volume_A3": 16.6}, "nearest_atom_to_that_site_now_A": 2.26, "S_to_that_A": 3.04, "over_the_lowest_form_eV": {"r²SCAN": 1.01}}, {"form": "F", "S": {"height_A": -1.51, "neighbours_A": {"W": [2.51, 2.58, 2.72, 2.73, 3.03], "Ti": [2.54, 3.15], "N": [2.86]}, "next_atom_beyond_those_A": 3.16, "Voronoi_volume_A3": 19.1, "from_the_nearest_W_site_A": 1.1, "Bader_charge_e": -1.01}, "emptiest_W_site_before_it_was_emptied": {"height_A": -2.53, "neighbours_A": {"W": [2.68, 2.74, 2.76, 2.76, 2.78, 2.78, 2.78, 2.79, 3.17, 3.17, 3.18, 3.19, 3.19]}, "next_atom_beyond_those_A": 3.78, "Voronoi_volume_A3": 16.5}, "nearest_atom_to_that_site_now_A": 1.74, "S_to_that_A": 1.74, "over_the_lowest_form_eV": {"r²SCAN": 2.95}}], "lowest_form_over_the_lowest_state_of_S_here_eV": {"r²SCAN": 0.25, "PBEsol": 0.48, "RPBE": 0.17}, "main_hops": [{"hop": 1, "between_forms": ["C", "D"], "atoms_that_move_A": [["S", 2.89]], "S_at_the_top": {"height_A": -0.97, "neighbours_A": {"W": [2.29, 2.35], "Ti": [2.34], "N": [2.53]}, "next_atom_beyond_those_A": 2.82, "Voronoi_volume_A3": 18.4, "Bader_charge_e": -1.02}, "top_over_its_two_ends_eV": {"r²SCAN": [1.07, 0.65]}, "top_over_the_lowest_form_eV": {"r²SCAN": 1.58}}, {"hop": 2, "between_forms": ["F", "E"], "atoms_that_move_A": [["W", 2.84]], "W_at_the_top": {"height_A": -1.59, "neighbours_A": {"W": [2.56, 2.65, 2.69, 2.79, 2.97], "S": [2.56], "Ti": [2.71], "N": [3.09]}, "next_atom_beyond_those_A": 3.3, "Voronoi_volume_A3": 18.4, "Bader_charge_e": -0.04}, "top_over_its_two_ends_eV": {"r²SCAN": [0.71, 2.65]}, "top_over_the_lowest_form_eV": {"r²SCAN": 3.66}}], "lowest_route_along_[010]": {"hops_in_a_repeat": 20, "repeat_A": {"[010]": 6.34, "[-100]": 6.34}, "highest_hop": 2, "migration_barrier_eV": {"r²SCAN": 3.66, "PBEsol": 3.44, "RPBE": 3.32}}, "lowest_route_along_[-100]": {"hops_in_a_repeat": 20, "repeat_A": {"[010]": 6.34, "[-100]": 6.34}, "highest_hop": 2, "migration_barrier_eV": {"r²SCAN": 3.66, "PBEsol": 3.44, "RPBE": 3.32}}}, {"defect": "S as an interstitial, or on a site beside an interstitial W atom", "searched": {"PET-MAD": {"starts": 335, "forms": 105, "paths": 725}, "r²SCAN": {"forms": 24, "paths": 18, "further_tops_looked_at": 45}}, "forms": [{"form": "A", "S": {"height_A": -1.48, "neighbours_A": {"W": [2.51, 2.51, 2.56, 2.56, 2.75, 3.01, 3.07, 3.07, 3.1], "Ti": [2.56], "N": [3.12]}, "next_atom_beyond_those_A": 3.23, "Voronoi_volume_A3": 15.6, "from_the_nearest_W_site_A": 2.44, "Bader_charge_e": -1.12}, "over_the_lowest_form_eV": {"r²SCAN": 0.0}}, {"form": "B", "S": {"height_A": -1.36, "neighbours_A": {"W": [2.42, 2.53, 2.56, 2.81, 2.9, 3.03, 3.04], "Ti": [2.56], "N": [3.01, 3.06]}, "next_atom_beyond_those_A": 3.25, "Voronoi_volume_A3": 16.3, "from_the_nearest_W_site_A": 0.66, "Bader_charge_e": -1.08}, "W_atom_farthest_off_a_site": {"height_A": -1.07, "neighbours_A": {"N": [2.4, 2.57], "Ti": [2.48], "W": [2.54, 2.71, 2.75, 2.79, 2.81, 2.97]}, "next_atom_beyond_those_A": 3.08, "Voronoi_volume_A3": 15.4, "from_the_nearest_W_site_A": 2.25}, "S_to_that_A": 4.38, "host_atoms_well_off_their_sites": 1, "over_the_lowest_form_eV": {"r²SCAN": 1.12}}, {"form": "C", "S": {"height_A": -1.09, "neighbours_A": {"W": [2.28, 2.28, 2.34, 2.37], "Ti": [2.47], "N": [2.62]}, "next_atom_beyond_those_A": 3.1, "Voronoi_volume_A3": 14.3, "from_the_nearest_W_site_A": 0.95, "Bader_charge_e": -1.14}, "W_atom_farthest_off_a_site": {"height_A": -0.66, "neighbours_A": {"N": [1.97], "S": [2.28], "W": [2.47, 2.6]}, "next_atom_beyond_those_A": 2.69, "Voronoi_volume_A3": 13.7, "from_the_nearest_W_site_A": 1.56}, "S_to_that_A": 2.28, "host_atoms_well_off_their_sites": 1, "over_the_lowest_form_eV": {"r²SCAN": 1.51}}, {"form": "D", "S": {"height_A": -1.12, "neighbours_A": {"W": [2.27, 2.31, 2.32, 2.33], "Ti": [2.36]}, "next_atom_beyond_those_A": 2.98, "Voronoi_volume_A3": 13.9, "from_the_nearest_W_site_A": 1.43, "Bader_charge_e": -1.16}, "host_atoms_well_off_their_sites": 1, "over_the_lowest_form_eV": {"r²SCAN": 1.53}}, {"form": "E", "S": {"height_A": -0.62, "neighbours_A": {"N": [2.19], "W": [2.25, 2.36, 2.39, 2.4, 2.45], "Ti": [2.5, 2.57]}, "next_atom_beyond_those_A": 2.94, "Voronoi_volume_A3": 11.4, "from_the_nearest_W_site_A": 1.94, "Bader_charge_e": -1.24}, "over_the_lowest_form_eV": {"r²SCAN": 1.92}}], "lowest_form_over_the_lowest_state_of_S_here_eV": {"r²SCAN": 0.21, "PBEsol": 0.03, "RPBE": 0.28}, "main_hops": [{"hop": 1, "between_forms": ["E", "D"], "atoms_that_move_A": [["S", 1.76], ["W", 0.85]], "S_at_the_top": {"height_A": -0.79, "neighbours_A": {"W": [2.22, 2.28, 2.38, 2.46], "Ti": [2.34], "N": [2.45]}, "next_atom_beyond_those_A": 2.83, "Voronoi_volume_A3": 12.7, "Bader_charge_e": -1.16}, "top_over_its_two_ends_eV": {"r²SCAN": [0.85, 1.24]}, "top_over_the_lowest_form_eV": {"r²SCAN": 2.77}}, {"hop": 2, "between_forms": ["C", "B"], "atoms_that_move_A": [["W", 2.53], ["W", 2.34], ["S", 0.86]], "S_at_the_top": {"height_A": -1.23, "neighbours_A": {"W": [2.36, 2.37, 2.45, 2.53], "Ti": [2.39]}, "next_atom_beyond_those_A": 2.92, "Voronoi_volume_A3": 15.0, "Bader_charge_e": -1.12}, "top_over_its_two_ends_eV": {"r²SCAN": [1.28, 1.67]}, "top_over_the_lowest_form_eV": {"r²SCAN": 2.8}}], "lowest_route_along_[010]": {"hops_in_a_repeat": 9, "repeat_A": {"[010]": 6.34, "[-100]": 6.34}, "highest_hop": 2, "migration_barrier_eV": {"r²SCAN": 2.8, "PBEsol": 2.63, "RPBE": 2.52}}, "lowest_route_along_[-100]": {"hops_in_a_repeat": 9, "repeat_A": {"[010]": 6.34, "[-100]": 6.34}, "highest_hop": 2, "migration_barrier_eV": {"r²SCAN": 2.8, "PBEsol": 2.63, "RPBE": 2.52}}}], "result": {"in the perfect crystal": {"carried_in_r²SCAN_by": "S as an interstitial, or on a site beside an interstitial W atom", "activation_energy_eV": {"r²SCAN": 3.66, "PBEsol": 3.85, "RPBE": 3.56}}, "along [010]": {"carried_in_r²SCAN_by": "S as an interstitial, or on a site beside an interstitial W atom", "activation_energy_eV": {"r²SCAN": 3.0, "PBEsol": 2.65, "RPBE": 2.8}}, "along [-100]": {"carried_in_r²SCAN_by": "S as an interstitial, or on a site beside an interstitial W atom", "activation_energy_eV": {"r²SCAN": 3.0, "PBEsol": 2.65, "RPBE": 2.8}}, "segregation_energy_eV_negative_if_bound": {"r²SCAN": -4.03, "PBEsol": -3.36, "RPBE": -3.48}, "easiest_top_over_the_lowest_state_in_the_perfect_crystal_eV": {"r²SCAN": -1.02, "PBEsol": -0.71, "RPBE": -0.68}, "easiest_direction_less_the_perfect_crystal_eV": {"r²SCAN": -0.66, "PBEsol": -1.2, "RPBE": -0.76}, "agreement": "The methods agree on the sign. In r²SCAN, PBEsol and RPBE the activation energy is lower along the interface. They span 0.54 eV, or 45% of the largest.", "with_the_segregation_energy_counted": {"about": "That difference plus the segregation energy is the change in the activation energy of the flux of S, while it's dilute and in equilibrium with the perfect crystal. A strongly bound one soon fills its sites, and then gains less.", "easiest_direction_less_the_perfect_crystal_eV": {"r²SCAN": -4.68, "PBEsol": -4.56, "RPBE": -4.24}, "agreement": "The methods agree on the sign. In r²SCAN, PBEsol and RPBE that flux has a lower activation energy along the interface. They span 0.44 eV, or 9% of the largest."}, "log10_rates": {"about": "The common logarithm of (kT/h) exp(−E/kT), per second, with that activation energy as E. The prefactor is assumed, and entropies and correlation are left out, so it may be off by a few powers of ten.", "at_100_C": {"easiest direction": {"r²SCAN": -27.6, "PBEsol": -22.9, "RPBE": -24.9, "spread": 4.7}, "perfect crystal": {"r²SCAN": -36.5, "PBEsol": -39.1, "RPBE": -35.2, "spread": 3.9}}, "at_400_C": {"easiest direction": {"r²SCAN": -9.3, "PBEsol": -6.7, "RPBE": -7.8, "spread": 2.6}, "perfect crystal": {"r²SCAN": -14.3, "PBEsol": -15.7, "RPBE": -13.5, "spread": 2.2}}}}, "structures": {"of": "S as an interstitial, or on a site beside an interstitial W atom, at the interface, relaxed in r²SCAN", "cell_A": [[6.3378, 6.3378, 0.0], [-6.3378, 6.3378, 0.0], [-0.3245, -0.1591, 23.2528]], "interface_at_z_A": 11.63, "symbols": "Ti N Ti N Ti N Ti N Ti N Ti N Ti N Ti N Ti N W W W W W W W W Ti N Ti N Ti N Ti N Ti N Ti N Ti N Ti N Ti N Ti N Ti N Ti N Ti N Ti N Ti N Ti N Ti N Ti N Ti N Ti N Ti N Ti N Ti N Ti N Ti N Ti N Ti N W W W W W W W W W W W W W W W W W W W W W W W W W W W W W W W W W W W W W W W W W W W W W W W W W W W W W W W W W W W W W W W S", "lowest_form_A": [[6.41, -4.27, 19.05], [-0.03, -0.02, 19.1], [2.07, -0.14, 19.0], [2.14, -2.21, 19.09], [4.22, -2.2, 18.96], [4.22, -4.28, 18.87], [10.56, -0.16, 19.13], [4.22, 4.1, 19.36], [6.41, 4.2, 19.0], [6.3, 1.95, 19.12], [8.38, 2.06, 19.04], [8.47, -0.02, 19.1], [8.36, -2.13, 18.97], [2.14, 1.96, 19.13], [4.22, 2.05, 19.14], [4.22, -0.14, 18.91], [6.37, -0.15, 19.0], [6.3, -2.21, 19.07], [5.82, -5.66, 21.23], [5.84, -2.35, 21.23], [2.57, -2.35, 21.23], [2.66, 0.99, 21.28], [9.19, -2.43, 21.35], [8.93, 0.67, 21.23], [5.76, 1.0, 21.26], [5.55, 3.93, 21.37], [6.35, 2.08, 12.79], [6.29, -0.05, 12.56], [8.37, -0.15, 12.7], [8.46, -2.21, 12.6], [4.26, 4.13, 12.81], [4.24, 2.06, 12.85], [4.23, -0.13, 12.68], [4.15, -2.21, 12.52], [6.31, -2.2, 12.71], [6.29, -4.36, 12.56], [2.03, 2.08, 12.7], [2.14, -0.03, 12.67], [2.02, -2.21, 12.79], [8.48, 1.95, 12.67], [4.23, -4.28, 12.68], [10.57, -0.14, 12.85], [0.01, -0.16, 12.79], [6.31, 4.13, 12.71], [6.32, -0.09, 14.76], [6.32, -2.21, 14.77], [8.44, -2.21, 14.82], [2.09, 2.03, 14.83], [4.18, 1.98, 14.81], [4.22, -0.1, 14.79], [4.19, -2.21, 14.73], [4.22, -4.31, 14.79], [6.32, -4.32, 14.75], [-0.01, -0.08, 14.86], [2.14, -0.06, 14.8], [2.1, -2.2, 14.83], [8.47, 1.99, 14.79], [8.43, -0.1, 14.83], [10.52, -0.06, 14.8], [4.21, 4.13, 14.89], [6.32, 4.13, 14.86], [6.32, 2.01, 14.86], [6.31, -2.22, 16.85], [6.34, -4.31, 16.92], [2.13, 2.02, 16.99], [2.1, -0.09, 16.92], [4.22, -0.04, 16.95], [4.22, -2.2, 16.88], [4.23, -4.35, 16.96], [10.56, -0.11, 16.98], [-0.04, -0.06, 16.97], [6.33, 4.13, 16.95], [2.12, -2.22, 16.91], [8.43, 2.02, 16.93], [8.47, -0.07, 16.97], [8.44, -2.2, 16.92], [4.22, 4.12, 17.02], [4.22, 2.04, 16.99], [6.29, 2.01, 16.98], [6.33, -0.09, 16.9], [7.36, -3.94, 22.76], [7.36, -0.79, 22.74], [4.21, -0.78, 22.72], [4.21, 2.36, 22.9], [10.54, -0.75, 22.83], [4.21, -3.95, 22.71], [7.4, 2.4, 22.76], [1.05, -0.79, 22.75], [9.27, -2.2, 1.14], [9.28, 0.98, 1.12], [6.13, 0.95, 1.13], [6.13, 4.14, 1.15], [6.12, -5.36, 1.12], [6.11, -2.2, 1.11], [2.96, -2.2, 1.11], [2.94, 0.95, 1.13], [10.87, -0.61, 2.71], [4.54, -3.78, 2.67], [7.71, 2.55, 2.69], [1.37, -0.62, 2.69], [7.7, -3.79, 2.69], [7.7, -0.62, 2.69], [4.54, -0.63, 2.67], [4.54, 2.55, 2.72], [9.29, 0.97, 4.28], [2.95, -2.2, 4.26], [6.12, 4.13, 4.28], [6.12, -5.38, 4.27], [6.12, -2.2, 4.28], [6.12, 0.97, 4.27], [2.95, 0.96, 4.28], [9.29, -2.2, 4.28], [4.54, -3.79, 5.83], [4.54, -0.62, 5.84], [1.37, -0.62, 5.86], [7.72, -3.79, 5.85], [7.72, -0.62, 5.84], [7.7, 2.55, 5.86], [4.54, 2.55, 5.88], [10.88, -0.62, 5.87], [6.14, -2.2, 7.4], [6.13, 0.98, 7.42], [2.96, 0.96, 7.42], [9.3, -2.2, 7.42], [9.29, 0.97, 7.42], [2.95, -2.2, 7.41], [6.12, 4.13, 7.43], [6.13, -5.38, 7.42], [7.73, -0.6, 9.02], [7.7, 2.57, 9.05], [4.54, 2.54, 9.07], [10.87, -0.61, 9.06], [4.55, -3.79, 8.97], [4.54, -0.62, 8.97], [1.36, -0.64, 9.05], [7.73, -3.81, 9.02], [9.24, 1.1, 10.55], [6.13, 4.14, 10.55], [6.07, -5.25, 10.54], [6.07, 0.84, 10.53], [2.9, 0.83, 10.55], [9.24, -2.2, 10.54], [3.18, -2.2, 10.52], [6.17, -2.2, 10.15]], "top_of_the_easiest_route_A": [[6.41, -4.27, 19.05], [-0.03, -0.02, 19.1], [2.07, -0.14, 19.0], [2.14, -2.21, 19.09], [4.22, -2.2, 18.96], [4.22, -4.28, 18.87], [10.56, -0.16, 19.13], [4.22, 4.1, 19.36], [6.41, 4.2, 19.0], [6.3, 1.95, 19.12], [8.38, 2.06, 19.04], [8.47, -0.02, 19.1], [8.36, -2.13, 18.97], [2.14, 1.96, 19.13], [4.22, 2.05, 19.14], [4.22, -0.14, 18.91], [6.37, -0.15, 19.0], [6.3, -2.21, 19.07], [5.82, -5.66, 21.23], [5.84, -2.35, 21.23], [2.57, -2.35, 21.23], [2.66, 0.99, 21.28], [9.19, -2.43, 21.35], [8.93, 0.67, 21.23], [5.76, 1.0, 21.26], [5.55, 3.93, 21.37], [6.45, 1.89, 12.69], [6.35, -0.34, 12.61], [8.44, -0.28, 12.7], [8.56, -2.37, 12.65], [4.29, 4.01, 12.78], [4.28, 1.87, 12.81], [4.22, -0.29, 12.79], [4.18, -2.33, 12.62], [6.48, -2.45, 12.78], [6.35, -4.5, 12.68], [2.16, 1.83, 12.74], [2.13, -0.23, 12.84], [2.06, -2.39, 12.76], [8.52, 1.81, 12.6], [4.26, -4.39, 12.75], [10.62, -0.23, 12.9], [0.04, -0.25, 12.83], [6.35, 4.01, 12.69], [6.35, -0.22, 14.76], [6.36, -2.32, 14.82], [8.5, -2.31, 14.83], [2.14, 1.91, 14.85], [4.26, 1.9, 14.81], [4.25, -0.21, 14.82], [4.23, -2.3, 14.79], [4.24, -4.42, 14.82], [6.35, -4.43, 14.83], [0.02, -0.2, 14.88], [2.15, -0.21, 14.87], [2.12, -2.32, 14.84], [8.47, 1.89, 14.77], [8.46, -0.2, 14.83], [10.55, -0.19, 14.83], [4.25, 4.02, 14.88], [6.34, 4.02, 14.86], [6.36, 1.9, 14.82], [6.34, -2.27, 16.9], [6.36, -4.37, 16.94], [2.15, 1.97, 16.99], [2.12, -0.14, 16.95], [4.24, -0.09, 16.95], [4.23, -2.26, 16.9], [4.23, -4.4, 16.97], [10.57, -0.16, 16.99], [-0.02, -0.11, 16.98], [6.34, 4.08, 16.95], [2.12, -2.28, 16.94], [8.44, 1.96, 16.92], [8.48, -0.12, 16.98], [8.46, -2.26, 16.93], [4.24, 4.07, 17.04], [4.24, 1.99, 16.97], [6.32, 1.96, 16.98], [6.35, -0.14, 16.91], [7.35, -3.89, 22.74], [7.34, -0.73, 22.73], [4.2, -0.72, 22.71], [4.2, 2.41, 22.89], [10.53, -0.7, 22.82], [4.2, -3.9, 22.71], [7.38, 2.45, 22.75], [1.04, -0.73, 22.74], [9.24, -2.09, 1.12], [9.26, 1.08, 1.1], [6.11, 1.06, 1.12], [6.11, 4.25, 1.13], [6.09, -5.26, 1.1], [6.08, -2.1, 1.09], [2.93, -2.1, 1.1], [2.91, 1.05, 1.11], [10.84, -0.45, 2.68], [4.5, -3.63, 2.65], [7.68, 2.7, 2.67], [1.33, -0.47, 2.67], [7.66, -3.63, 2.66], [7.67, -0.46, 2.66], [4.5, -0.47, 2.65], [4.5, 2.7, 2.69], [9.24, 1.17, 4.24], [2.91, -2.01, 4.24], [6.08, 4.34, 4.25], [6.07, -5.17, 4.25], [6.07, -2.0, 4.24], [6.07, 1.17, 4.24], [2.89, 1.17, 4.23], [9.24, -1.99, 4.25], [4.48, -3.54, 5.84], [4.47, -0.37, 5.78], [1.3, -0.38, 5.83], [7.63, -3.52, 5.81], [7.64, -0.34, 5.82], [7.65, 2.8, 5.83], [4.47, 2.81, 5.78], [10.82, -0.36, 5.84], [6.04, -1.86, 7.39], [6.06, 1.29, 7.39], [2.86, 1.27, 7.3], [9.18, -1.87, 7.36], [9.24, 1.26, 7.4], [2.87, -1.94, 7.38], [6.06, 4.43, 7.38], [6.07, -5.09, 7.4], [7.64, -0.22, 9.0], [7.63, 2.87, 9.06], [4.41, 2.96, 8.8], [10.81, -0.29, 9.05], [4.52, -3.45, 9.02], [4.42, -0.23, 8.86], [1.31, -0.34, 9.01], [7.58, -3.38, 8.96], [9.18, 1.32, 10.54], [3.15, -1.89, 10.46], [6.05, 4.37, 10.55], [6.04, -4.98, 10.58], [5.97, -1.31, 10.57], [4.64, 1.56, 10.8], [9.17, -1.9, 10.54], [2.23, 1.36, 10.39]]}, "notes_on_the_results": {"doubts": ["For S as an interstitial, or on a site beside an interstitial W atom, at the interface: at its highest point in either direction the two sides have sheared by 0.4 Å, which one defect couldn't do to a wide interface, so that barrier may depend on the cell's width."]}, "run_times": ["search for forms and paths on the learned potential PET-MAD, 32 runs (127 to 144 atoms): 3 to 2,578 s each on 8 vCPUs (AMD EPYC, Intel Xeon).", "search for forms and paths on the learned potential PET-MAD, 2 runs (142 to 144 atoms): 3,439 to 7,783 s each on 16 vCPUs (AMD EPYC, Intel Xeon).", "force constants on the learned potential PET-MAD, from which DFT's optimiser starts, 22 runs (142 to 144 atoms): 38 to 266 s each on 8 vCPUs (AMD EPYC, Intel Xeon).", "r²SCAN relaxations of forms, paths and saddles in the DFT code, 32 runs (142 to 144 atoms): 13 to 375 s each on one H100.", "r²SCAN single point, with a search for lower electronic states, in the DFT code, 19 runs (128 to 144 atoms): 35 to 65 s each on one H100.", "PBEsol stresses of the perfect crystal, for its lattice, in the DFT code (1 atoms): 4 s on 16 vCPUs (AMD EPYC).", "PBEsol single point, with a search for lower electronic states, in the DFT code, 9 runs (128 to 144 atoms): 15 to 45 s each on one H100.", "RPBE stresses of the perfect crystal, for its lattice, in the DFT code (1 atoms): 5 s on 16 vCPUs (AMD EPYC).", "RPBE single point, with a search for lower electronic states, in the DFT code, 9 runs (128 to 144 atoms): 15 to 28 s each on one H100.", "r²SCAN single point, with a search for lower electronic states, in the DFT code, 2 runs (128 to 143 atoms): 710 to 775 s each on 16 vCPUs (Intel Xeon).", "PBEsol single point, with a search for lower electronic states, in the DFT code, 2 runs (128 to 143 atoms): 151 to 383 s each on 16 vCPUs (Intel Xeon).", "RPBE single point, with a search for lower electronic states, in the DFT code, 2 runs (128 to 143 atoms): 161 to 358 s each on 16 vCPUs (AMD EPYC 9R45, Intel Xeon).", "r²SCAN relaxations of forms, paths and saddles in the DFT code, 6 runs (128 to 129 atoms): 382 to 1,448 s each on 8 vCPUs (AMD EPYC 9755)."]}